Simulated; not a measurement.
{"formula": "K2Hg2(SO3)Cl4", "space_group": "P2_1/m", "property": "refractive index and optical absorption", "method": {"name": "r²SCAN by independent particles, moved to HSE06's gap, without excitons, local fields, phonons or spin–orbit coupling", "program": "dft", "known_error": "In our tests on 54 crystals with direct gaps over 1.2 eV, it missed the refractive index measured below the gap by 3% on average, while Abbe numbers were about a quarter too high, and absorption near the edge was often only half the measured."}, "notes": ["Local fields, which are strong in a molecule or a molecular ion, would lower the index most along its bonds, and can halve the birefringence. If p, d or f levels of Hg form a band edge, spin–orbit coupling mixes them, which can brighten a weak or forbidden transition, though not one that parity forbids, and can shrink the spread between polarisations.", "The onsets share the error of HSE06's gap. In our tests on 150 semiconductors to which it gave 1 to 4 eV, HSE06 missed the measured gap by 0.3 eV on average, and was up to about 1 eV too narrow in ionic ones.", "Coordinates of k are in the reciprocal axes of the conventional cell.", "The remaining notes are on the crystal's structure and ground state.", "The gap in r²SCAN is typically 20 to 30% too narrow, by our tests."], "structure": {"cell": {"a": 9.612, "b": 5.997, "c": 10.253, "beta": 110.57}, "sites": [["K", "2e", 0.1014, 0.25, 0.1776], ["K", "2e", 0.628, 0.25, 0.9444], ["Hg", "2e", 0.0857, 0.25, 0.6336], ["Hg", "2e", 0.613, 0.25, 0.4723], ["O", "2e", 0.3521, 0.25, 0.9184], ["O", "4f", 0.1384, 0.0471, 0.9331], ["S", "2e", 0.1905, 0.25, 0.8823], ["Cl", "2e", 0.3382, 0.25, 0.5325], ["Cl", "2e", 0.4793, 0.25, 0.2311], ["Cl", "2e", 0.7769, 0.25, 0.7085], ["Cl", "2e", 0.9185, 0.25, 0.391]], "relaxed_in": "r²SCAN", "starting_structure": "a calculated one from the Materials Project"}, "values": {"refractive_index_at_long_wavelengths": 1.84, "electronic_permittivity": 3.38, "refractive_index_at_589_nm": 1.89, "refractive_index_at_589_nm_by_polarisation": {"along b": 1.81, "at 7° from a": 1.81, "nearly perpendicular to the ab plane": 2.05}, "birefringence_at_long_wavelengths": 0.205, "birefringence_at_589_nm": 0.245, "abbe_number": 21, "onset_of_direct_absorption_at_1_per_μm_eV": 3.92, "onset_above_band_gap_eV": 0.43, "onset_of_direct_absorption_at_10_per_μm_eV": 4.04, "direct_absorption_at_589_nm_per_μm": 0, "efficiency_of_an_ideal_solar_cell_0.5_μm_thick_by_direct_absorption_percent": 0.1}, "ground_state": {"method": "r²SCAN", "program": "dft", "energy_above_hull_meV_per_atom": 36, "magnetic_order": "none"}, "notes_on_the_results": {"notes": ["Every transition is moved up by 0.81 eV, which makes the least direct gap 3.92 eV, as in HSE06. The band gap in HSE06 is 3.49 eV, and without phonons nothing is absorbed between the two.", "The transition across r²SCAN's least direct gap, at a point near k = (0.38, 0, −0.51), is weak: its Kane energy 2|p|²/m is 0.26 eV, as a mean over polarisations. The first transition at that point whose mean Kane energy is 1 eV or more lies 0.11 eV higher.", "Some polarisation reaches 1 per μm at 3.92 eV, and at 4.24 eV all of them do, a spread of 0.32 eV. The first polarisation lies at 7° from c and the last along b, 90° apart.", "Up to 11 eV, the mean ε₂, smoothed, has peaks of 3.1 at 4.9 eV, 1.7 at 5.5 eV, 2.6 at 6.4 eV and 4.1 at 7.2 eV."]}, "run_times": {"this_property": ["HSE06 single point with band energies (24 atoms, 16 k-points, bands at 1 k-point): 41 s on 32 vCPUs (AMD EPYC).", "r²SCAN single point with independent-particle optics (24 atoms, 36 k-points, 103 empty bands): 19 min on 4 vCPUs (AMD EPYC).", "r²SCAN single point with independent-particle optics (24 atoms, 36 k-points, 1 k-point for the optics, 47 empty bands): 14 s on 16 vCPUs (AMD EPYC).", "Together these used 1.7 vCPU-hours."]}}